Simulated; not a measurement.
{"formula": "La2HfPt3Ge4", "space_group": "P-4m2", "property": "electric field gradients and quadrupole couplings", "method": {"name": "r²SCAN", "program": "dft", "known_error": "These runs use's own PAW data, which differ from the ground state's."}, "notes": ["The gradients are for atoms at rest. Vzz is the tensor's principal value of largest size. A coupling is the size of eQVzz/h, for the isotope's tabulated quadrupole moment Q (Stone, IAEA, INDC(NDS)-0833, 2021). A site's number counts its element's sites in the structure's order.", "Spin–orbit coupling is left out, which can move the gradients at and beside Hf and Pt. In our tests it moved some heavy elements' by next to nothing, and Bi's in Bi₂Se₃ by over half."], "caution": "Some of these results are doubtful; see the notes after them.", "structure": {"cell": {"a": 4.319, "c": 10.851}, "sites": [["La", "2g", 0, 0.5, 0.2653], ["Hf", "1a", 0, 0, 0], ["Pt", "1b", 0.5, 0.5, 0], ["Pt", "2g", 0, 0.5, 0.618], ["Ge", "1c", 0.5, 0.5, 0.5], ["Ge", "1d", 0, 0, 0.5], ["Ge", "2g", 0, 0.5, 0.8519]], "relaxed_in": "r²SCAN", "starting_structure": "a calculated one from the Alexandria database"}, "values": {"sites": {"La": {"Vzz_1e21_V_per_m2": 4.79, "asymmetry": 0.67, "isotope": "139La", "quadrupole_coupling_size_MHz": 23.9, "highest_NQR_line_MHz": 4.87}, "Hf": {"Vzz_1e21_V_per_m2": 2.06, "asymmetry": 0.0, "isotope": "177Hf", "quadrupole_coupling_size_MHz": 168, "highest_NQR_line_MHz": 36.0}, "Pt1": {"Vzz_1e21_V_per_m2": 10.8, "asymmetry": 0.0, "Vzz_axis": "along c"}, "Pt2": {"Vzz_1e21_V_per_m2": 5.7, "asymmetry": 0.86, "Vzz_axis": "at right angles to c"}, "Ge1": {"Vzz_1e21_V_per_m2": -7.91, "asymmetry": 0.0, "isotope": "73Ge", "quadrupole_coupling_size_MHz": 37.5, "highest_NQR_line_MHz": 6.24}, "Ge2": {"Vzz_1e21_V_per_m2": -7.98, "asymmetry": 0.0, "isotope": "73Ge", "quadrupole_coupling_size_MHz": 37.8, "highest_NQR_line_MHz": 6.3}, "Ge3": {"Vzz_1e21_V_per_m2": -11.0, "asymmetry": 0.66, "isotope": "73Ge", "quadrupole_coupling_size_MHz": 52.3, "highest_NQR_line_MHz": 8.41}}}, "ground_state": {"method": "r²SCAN", "program": "dft", "energy_above_hull_meV_per_atom": 71, "magnetic_order": "none"}, "notes_on_the_results": {"notes": ["By Löwdin's projections in the DFT code, Pt1's d orbitals hold 8.93 electrons, and dxy + dx²−y² − (dxz + dyz)/2 − dz² is −0.03, with z along the axis of Vzz; Pt2's d orbitals hold 8.94 electrons, and dxy + dx²−y² − (dxz + dyz)/2 − dz² is +0.03, with z along the axis of Vzz. These counts move charge from anions to cations, so they compare only between sites with like neighbours, and to about 0.03 electron. A positive imbalance makes Vzz more positive, but uneven p orbitals, which aren't counted, often outweigh it.", "The gradient at Pt1 and Pt2 is what is left of large parts that cancel.", "At La, Hf, Ge1, Ge2 and Ge3, a coarser mesh of k-points may change the gradient by up to a quarter, or by 0.04 × 10²¹ V/m² where it is small.", "We haven't compared a gradient at Pt1 and Pt2 with measurement, so the known error doesn't cover it.", "Where the asymmetry is near 1, Vzz's sign and axis say little."]}, "run_times": {"this_property": ["r²SCAN single point with electric field gradients (10 atoms, 1,960 k-points): 3.3 min on 4 vCPUs (Intel Xeon).", "r²SCAN single point with electric field gradients on a coarser k-mesh as a check (10 atoms, 968 k-points): 75 s on 4 vCPUs (Intel Xeon).", "r²SCAN single point (10 atoms, 432 k-points): 93 s on 4 vCPUs (Intel Xeon).", "Together these used 25 vCPU-minutes."]}}